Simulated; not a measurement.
{"formula": "Sc4AgGaAl2", "space_group": "R-3m", "property": "surface energy and work function", "of": {"face": "(1 0 -1 1)", "termination": "half a plane of Ag, with Sc at 0.52 Å beneath it as cut"}, "method": {"name": "r²SCAN on a slab", "program": "dft", "known_error": "In our r²SCAN tests, work functions were 0.2 eV too low on average and up to 0.7 (37 faces of 16 crystals), and five elements' mean surface energies within 21% of measurement; compounds' are untested."}, "notes": ["The surface stress is rough: in our test on one face of a metal, it went from 0.8 to 1.9 N/m with the mesh and the thickness.", "The cut leaves half of one plane on each side, and a face that ends in a whole plane can have very different values.", "The cut breaks 15.7 Sc–Al (2.90 to 2.97 Å), 13.1 Sc–Sc (3.35 to 3.43 Å), 10.5 Sc–Ag (2.95 to 2.97 Å), 7.9 Ag–Al (3.35 Å) and 5.2 Sc–Ga (2.92 Å) bonds per nm², for the two new faces together.", "The slab is bare and stoichiometric. A learned potential (PET-OMat) chose its cut and starting positions, from which r²SCAN relaxed it, with its middle held. A reconstruction may have been missed, and no other thickness was tried."], "structure": {"cell": {"a": 4.789, "c": 23.502}, "sites": [["Sc", "6c", 0, 0, 0.1263], ["Sc", "6c", 0, 0, 0.3766], ["Ag", "3a", 0, 0, 0], ["Ga", "3b", 0, 0, 0.5], ["Al", "6c", 0, 0, 0.2527]], "relaxed_in": "r²SCAN", "starting_structure": "a calculated one from the Alexandria database", "slab": {"atoms": 48, "thickness_A": 12.3, "surface_cell": {"a": 8.31, "b": 9.58, "gamma": 73.2}}}, "values": {"surface_energy_J_per_m2": 1.52, "work_function_eV": 3.56, "tensile_surface_stress_averaged_over_directions_N_per_m": 1.6, "outer_atoms_move_out_from_slab_middle_A": {"Ag": -0.2}}, "ground_state": {"method": "r²SCAN", "program": "dft", "energy_above_hull_meV_per_atom": 45, "magnetic_order": "none"}, "notes_on_the_results": {"notes": ["Another cut of this face gives 1.54 J/m², as the mean of its two sides.", "Another cut of this face gives 1.5 J/m², as the mean of its two sides."]}, "run_times": {"this_property": ["The learned potential PET-OMat, first guess at the structure, which DFT may not use (8 atoms): 8 s on 4 vCPUs (Intel Xeon).", "The learned potential PET-OMat, screening and relaxations of candidate slabs, 3 runs (at most 112 atoms): from 44 s (1 face) to 4.3 min (15 faces) on 16 vCPUs (AMD EPYC), summing to 5.8 min.", "r²SCAN relaxation in a fixed cell, 6 runs (cell with vacuum): from 22 s (16 atoms, 64 k-points, 5 steps) to 4.5 min (48 atoms, 20 k-points, 6 steps) on 16 vCPUs (Intel Xeon), summing to 11 min.", "r²SCAN single point, 11 runs: from 15 s (8 atoms, 1,296 k-points) to 2.5 min (48 atoms, 42 k-points, cell with vacuum) on 16 vCPUs, summing to 14 min.", "Together these used 8.2 vCPU-hours.", "These runs were for 6 cuts of its faces together."]}}